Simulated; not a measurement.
{"material": "amorphous ZnZrO₃ on 4H-SiC", "family": "amorphous insulators on GaN and silicon carbide", "design": {"channel": "4H-SiC", "host": "Zr", "guest": "Zn", "share": 0.5, "nitrogen": 0}, "what": "one periodic stack of amorphous ZnZrO₃ and 4H-SiC(0001), with two interfaces", "formula": "Zn21Zr21C120H24O75Si120", "method": "Quenched from the melt with the learned potential PET-MAD, and partly relaxed in r²SCAN with the channel's inner planes held. The barriers use this stack's line-up, HSE06 edges for the channel, and dielectric-dependent PBE0 edges for the vibrating glass. The channel is two mirrored halves, whose backs are capped with hydrogen and face each other across a gap.", "check_against_measurements": {"summary": "Barriers for holes were compared with 18 photoemission values from three groups, mostly of simple oxides on GaN. A change of insulator within one group's values was 0.63 eV off, against 1.03 eV for predicting no change, but among the metal oxides alone it was hardly better than predicting no change. Barriers for electrons failed the same check (1.6 eV off, no better than no change), and oxynitrides, the interface's own dipole and the other properties are unchecked.", "properties": {"barrier for holes": {"bar": "missed, with an error in a change of 0.63 eV, where 0.5 was allowed and predicting no change gives 1.03", "least_change_taken_as_resolved": "0.65 eV"}}, "failed": {"barrier for electrons": "an error in a change of 1.63 eV, against a bar of 0.50 and 1.60 for predicting no change"}}, "known_limit": "Against 12 measured cases on GaN and SiC, ten of this method's conduction edges were within about 0.8 eV, as often high as low. MgO's was about 3 eV too low, and that of an oxide of Al and Ti 1.5 eV too high. So a change in the barrier for electrons between insulators was no better than predicting none.", "caveats": ["By our own rule, a cell is partly crystallised if its cations' strongest Bragg peak is over half a perfect crystal's. Glassy ones have 0.15 to 0.4 of it, and some lie between.", "The hybrid's gaps of these glasses can miss those of real films by about 2 eV either way. Silica's is 9.9 eV against a measured 8.9 (Afanas'ev and Stesmans, 2000), and MgO's barriers on GaN are 2.3 eV for holes and 0.1 for electrons, against a measured 1.2 and 2.8 (Supardan and colleagues, 2019)."], "quench_ps": 13.8, "partly_crystallised": false, "strongest_bragg_peak_of_the_cations": 0.354, "barriers_ev": {"electrons": 0.1, "holes": 1.834}, "r2scan_gap_at_one_k_point_ev": 2.763, "largest_force_left_ev_angstrom": 0.109, "structure_from_learned_potential": {"lattice_angstrom": [[9.228, 5.328, 0.0], [-9.228, 5.328, 0.0], [0.0, 0.0, 45.434]], "sites_fractional": [["Si", 0.0014, 0.5052, 0.6037], ["Si", 0.1713, 0.8371, 0.6037], ["Si", 0.0033, 0.0065, 0.6024], ["Si", 0.1712, 0.3389, 0.6031], ["Si", 0.3351, 0.6692, 0.6023], ["Si", 0.335, 0.1705, 0.6034], ["Si", 0.5021, 0.5018, 0.6043], ["Si", 0.6683, 0.8364, 0.6031], ["Si", 0.5021, 0.006, 0.6028], ["Si", 0.6699, 0.3382, 0.6035], ["Si", 0.8341, 0.6699, 0.6034], ["Si", 0.8329, 0.1678, 0.6037], ["C", 0.1682, 0.6689, 0.5892], ["C", 0.3356, 0.0045, 0.5893], ["C", 0.1697, 0.1716, 0.589], ["C", 0.3369, 0.5036, 0.5892], ["C", 0.5017, 0.8376, 0.5896], ["C", 0.5027, 0.3363, 0.5899], ["C", 0.6671, 0.6692, 0.5898], ["C", 0.8344, 0.0026, 0.5891], ["C", 0.6691, 0.1713, 0.5894], ["C", 0.8347, 0.5032, 0.5892], ["C", 0.0026, 0.8374, 0.5902], ["C", 0.0011, 0.336, 0.5906], ["Si", 0.1667, 0.6669, 0.5478], ["Si", 0.3336, 0.0007, 0.5479], ["Si", 0.1673, 0.1675, 0.5477], ["Si", 0.334, 0.5005, 0.5478], ["Si", 0.5002, 0.834, 0.5478], ["Si", 0.5005, 0.3339, 0.5481], ["Si", 0.6664, 0.6669, 0.5481], ["Si", 0.8333, 0.0004, 0.5477], ["Si", 0.6671, 0.1676, 0.5478], ["Si", 0.8334, 0.5003, 0.5479], ["Si", 0.0004, 0.8339, 0.5482], ["Si", 0.0001, 0.3338, 0.5483], ["C", 0.1667, 0.5, 0.534], ["C", 0.3333, 0.8333, 0.534], ["C", 0.1667, 1.0, 0.534], ["C", 0.3333, 0.3333, 0.534], ["C", 0.5, 0.6667, 0.534], ["C", 0.5, 0.1667, 0.534], ["C", 0.6667, 0.5, 0.534], ["C", 0.8333, 0.8333, 0.534], ["C", 0.6667, 1.0, 0.534], ["C", 0.8333, 0.3333, 0.534], ["C", 0.0, 0.6667, 0.534], ["C", 0.0, 0.1667, 0.534], ["Si", 0.1667, 0.5, 0.4923], ["Si", 0.3333, 0.8333, 0.4923], ["Si", 0.1667, 1.0, 0.4923], ["Si", 0.3333, 0.3333, 0.4923], ["Si", 0.5, 0.6667, 0.4923], ["Si", 0.5, 0.1667, 0.4923], ["Si", 0.6667, 0.5, 0.4923], ["Si", 0.8333, 0.8333, 0.4923], ["Si", 0.6667, 1.0, 0.4923], ["Si", 0.8333, 0.3333, 0.4923], ["Si", 0.0, 0.6667, 0.4923], ["Si", 0.0, 0.1667, 0.4923], ["C", 0.1667, 0.6667, 0.4784], ["C", 0.3333, 0.0, 0.4784], ["C", 0.1667, 0.1667, 0.4784], ["C", 0.3333, 0.5, 0.4784], ["C", 0.5, 0.8333, 0.4784], ["C", 0.5, 0.3333, 0.4784], ["C", 0.6667, 0.6667, 0.4784], ["C", 0.8333, 0.0, 0.4784], ["C", 0.6667, 0.1667, 0.4784], ["C", 0.8333, 0.5, 0.4784], ["C", 0.0, 0.8333, 0.4784], ["C", 0.0, 0.3333, 0.4784], ["Si", 0.1667, 0.6667, 0.4369], ["Si", 0.3333, 0.0, 0.4369], ["Si", 0.1667, 0.1667, 0.4369], ["Si", 0.3333, 0.5, 0.4369], ["Si", 0.5, 0.8333, 0.4369], ["Si", 0.5, 0.3333, 0.4369], ["Si", 0.6667, 0.6667, 0.4369], ["Si", 0.8333, 0.0, 0.4369], ["Si", 0.6667, 0.1667, 0.4369], ["Si", 0.8333, 0.5, 0.4369], ["Si", 0.0, 0.8333, 0.4369], ["Si", 0.0, 0.3333, 0.4369], ["C", 1.0, 0.5, 0.4232], ["C", 0.1667, 0.8333, 0.4232], ["C", 0.0, 0.0, 0.4232], ["C", 0.1667, 0.3333, 0.4232], ["C", 0.3333, 0.6667, 0.4232], ["C", 0.3333, 0.1667, 0.4232], ["C", 0.5, 0.5, 0.4232], ["C", 0.6667, 0.8333, 0.4232], ["C", 0.5, 1.0, 0.4232], ["C", 0.6667, 0.3333, 0.4232], ["C", 0.8333, 0.6667, 0.4232], ["C", 0.8333, 0.1667, 0.4232], ["Si", 1.0, 0.5, 0.3815], ["Si", 0.1667, 0.8333, 0.3815], ["Si", 0.0, 0.0, 0.3815], ["Si", 0.1667, 0.3333, 0.3815], ["Si", 0.3333, 0.6667, 0.3815], ["Si", 0.3333, 0.1667, 0.3815], ["Si", 0.5, 0.5, 0.3815], ["Si", 0.6667, 0.8333, 0.3815], ["Si", 0.5, 1.0, 0.3815], ["Si", 0.6667, 0.3333, 0.3815], ["Si", 0.8333, 0.6667, 0.3815], ["Si", 0.8333, 0.1667, 0.3815], ["C", 0.1667, 0.6667, 0.3676], ["C", 0.3333, 0.0, 0.3676], ["C", 0.1667, 0.1667, 0.3676], ["C", 0.3333, 0.5, 0.3676], ["C", 0.5, 0.8333, 0.3676], ["C", 0.5, 0.3333, 0.3676], ["C", 0.6667, 0.6667, 0.3676], ["C", 0.8333, 0.0, 0.3676], ["C", 0.6667, 0.1667, 0.3676], ["C", 0.8333, 0.5, 0.3676], ["C", 0.0, 0.8333, 0.3676], ["C", 0.0, 0.3333, 0.3676], ["H", 0.1667, 0.6667, 0.3441], ["H", 0.3333, 0.0, 0.3441], ["H", 0.1667, 0.1667, 0.3441], ["H", 0.3333, 0.5, 0.3441], ["H", 0.5, 0.8333, 0.3441], ["H", 0.5, 0.3333, 0.3441], ["H", 0.6667, 0.6667, 0.3441], ["H", 0.8333, 0.0, 0.3441], ["H", 0.6667, 0.1667, 0.3441], ["H", 0.8333, 0.5, 0.3441], ["H", 0.0, 0.8333, 0.3441], ["H", 0.0, 0.3333, 0.3441], ["Si", 0.9945, 0.5003, 0.9999], ["Si", 0.1666, 0.832, 0.0001], ["Si", 0.9982, 0.0013, 0.0007], ["Si", 0.1674, 0.3349, 0.9994], ["Si", 0.3304, 0.6692, 0.9989], ["Si", 0.3361, 0.1715, 0.9994], ["Si", 0.5036, 0.5069, 0.9989], ["Si", 0.6662, 0.8364, 0.9993], ["Si", 0.5025, 0.0061, 0.9999], ["Si", 0.669, 0.3374, 0.0007], ["Si", 0.8329, 0.6692, 0.0009], ["Si", 0.8342, 0.1716, 0.0002], ["C", 0.1638, 0.6654, 0.0137], ["C", 0.3337, 0.003, 0.0132], ["C", 0.1677, 0.1684, 0.0135], ["C", 0.3344, 0.5032, 0.0127], ["C", 0.4992, 0.8359, 0.0129], ["C", 0.5009, 0.3378, 0.0131], ["C", 0.6668, 0.6714, 0.0137], ["C", 0.8319, 0.0023, 0.0136], ["C", 0.6678, 0.1704, 0.0142], ["C", 0.8326, 0.5026, 0.0148], ["C", 0.0009, 0.8355, 0.0139], ["C", 0.0013, 0.3366, 0.0135], ["Si", 0.1661, 0.6662, 0.0553], ["Si", 0.3333, 0.0007, 0.0551], ["Si", 0.1671, 0.167, 0.0552], ["Si", 0.3335, 0.5007, 0.0548], ["Si", 0.4999, 0.8336, 0.0549], ["Si", 0.4998, 0.3341, 0.0551], ["Si", 0.6663, 0.6674, 0.0553], ["Si", 0.8327, 0.0001, 0.0553], ["Si", 0.6668, 0.1672, 0.0555], ["Si", 0.8334, 0.5004, 0.0558], ["Si", 0.0004, 0.8337, 0.0554], ["Si", 0.0005, 0.3341, 0.0552], ["C", 0.1667, 0.5, 0.0692], ["C", 0.3333, 0.8333, 0.0692], ["C", 0.1667, 1.0, 0.0692], ["C", 0.3333, 0.3333, 0.0692], ["C", 0.5, 0.6667, 0.0692], ["C", 0.5, 0.1667, 0.0692], ["C", 0.6667, 0.5, 0.0692], ["C", 0.8333, 0.8333, 0.0692], ["C", 0.6667, 1.0, 0.0692], ["C", 0.8333, 0.3333, 0.0692], ["C", 0.0, 0.6667, 0.0692], ["C", 0.0, 0.1667, 0.0692], ["Si", 0.1667, 0.5, 0.1108], ["Si", 0.3333, 0.8333, 0.1108], ["Si", 0.1667, 1.0, 0.1108], ["Si", 0.3333, 0.3333, 0.1108], ["Si", 0.5, 0.6667, 0.1108], ["Si", 0.5, 0.1667, 0.1108], ["Si", 0.6667, 0.5, 0.1108], ["Si", 0.8333, 0.8333, 0.1108], ["Si", 0.6667, 1.0, 0.1108], ["Si", 0.8333, 0.3333, 0.1108], ["Si", 0.0, 0.6667, 0.1108], ["Si", 0.0, 0.1667, 0.1108], ["C", 0.1667, 0.6667, 0.1247], ["C", 0.3333, 0.0, 0.1247], ["C", 0.1667, 0.1667, 0.1247], ["C", 0.3333, 0.5, 0.1247], ["C", 0.5, 0.8333, 0.1247], ["C", 0.5, 0.3333, 0.1247], ["C", 0.6667, 0.6667, 0.1247], ["C", 0.8333, 0.0, 0.1247], ["C", 0.6667, 0.1667, 0.1247], ["C", 0.8333, 0.5, 0.1247], ["C", 0.0, 0.8333, 0.1247], ["C", 0.0, 0.3333, 0.1247], ["Si", 0.1667, 0.6667, 0.1663], ["Si", 0.3333, 0.0, 0.1663], ["Si", 0.1667, 0.1667, 0.1663], ["Si", 0.3333, 0.5, 0.1663], ["Si", 0.5, 0.8333, 0.1663], ["Si", 0.5, 0.3333, 0.1663], ["Si", 0.6667, 0.6667, 0.1663], ["Si", 0.8333, 0.0, 0.1663], ["Si", 0.6667, 0.1667, 0.1663], ["Si", 0.8333, 0.5, 0.1663], ["Si", 0.0, 0.8333, 0.1663], ["Si", 0.0, 0.3333, 0.1663], ["C", 1.0, 0.5, 0.18], ["C", 0.1667, 0.8333, 0.18], ["C", 0.0, 0.0, 0.18], ["C", 0.1667, 0.3333, 0.18], ["C", 0.3333, 0.6667, 0.18], ["C", 0.3333, 0.1667, 0.18], ["C", 0.5, 0.5, 0.18], ["C", 0.6667, 0.8333, 0.18], ["C", 0.5, 1.0, 0.18], ["C", 0.6667, 0.3333, 0.18], ["C", 0.8333, 0.6667, 0.18], ["C", 0.8333, 0.1667, 0.18], ["Si", 1.0, 0.5, 0.2217], ["Si", 0.1667, 0.8333, 0.2217], ["Si", 0.0, 0.0, 0.2217], ["Si", 0.1667, 0.3333, 0.2217], ["Si", 0.3333, 0.6667, 0.2217], ["Si", 0.3333, 0.1667, 0.2217], ["Si", 0.5, 0.5, 0.2217], ["Si", 0.6667, 0.8333, 0.2217], ["Si", 0.5, 1.0, 0.2217], ["Si", 0.6667, 0.3333, 0.2217], ["Si", 0.8333, 0.6667, 0.2217], ["Si", 0.8333, 0.1667, 0.2217], ["C", 0.1667, 0.6667, 0.2356], ["C", 0.3333, 0.0, 0.2356], ["C", 0.1667, 0.1667, 0.2356], ["C", 0.3333, 0.5, 0.2356], ["C", 0.5, 0.8333, 0.2356], ["C", 0.5, 0.3333, 0.2356], ["C", 0.6667, 0.6667, 0.2356], ["C", 0.8333, 0.0, 0.2356], ["C", 0.6667, 0.1667, 0.2356], ["C", 0.8333, 0.5, 0.2356], ["C", 0.0, 0.8333, 0.2356], ["C", 0.0, 0.3333, 0.2356], ["H", 0.1667, 0.6667, 0.2591], ["H", 0.3333, 0.0, 0.2591], ["H", 0.1667, 0.1667, 0.2591], ["H", 0.3333, 0.5, 0.2591], ["H", 0.5, 0.8333, 0.2591], ["H", 0.5, 0.3333, 0.2591], ["H", 0.6667, 0.6667, 0.2591], ["H", 0.8333, 0.0, 0.2591], ["H", 0.6667, 0.1667, 0.2591], ["H", 0.8333, 0.5, 0.2591], ["H", 0.0, 0.8333, 0.2591], ["H", 0.0, 0.3333, 0.2591], ["O", 0.8174, 0.1549, 0.6398], ["Zr", 0.5815, 0.0616, 0.816], ["O", 0.6968, 0.5035, 0.6996], ["O", 0.9997, 0.5185, 0.6396], ["O", 0.2332, 0.7243, 0.7532], ["O", 0.6069, 0.5254, 0.8438], ["O", 0.9045, 0.4241, 0.7479], ["Zn", 0.6045, 0.6716, 0.9325], ["O", 0.8345, 0.347, 0.6902], ["Zr", 0.1797, 0.1959, 0.6695], ["O", 0.1714, 0.5169, 0.6941], ["O", 0.824, 0.6613, 0.9653], ["Zn", 0.1624, 0.9955, 0.9502], ["O", 0.0362, 0.6715, 0.8065], ["O", 0.9766, 0.495, 0.9634], ["O", 0.8196, 0.8593, 0.8066], ["O", 0.0285, 0.173, 0.8131], ["Zn", 0.003, 0.3171, 0.9402], ["O", 0.3797, 0.8851, 0.7972], ["Zr", 0.8997, 0.0985, 0.8676], ["Zr", 0.3115, 0.9992, 0.8825], ["O", 0.3087, 0.5092, 0.7487], ["O", 0.1863, 0.3456, 0.6392], ["Zn", 0.3419, 0.3534, 0.9429], ["O", 0.5274, 0.3661, 0.749], ["Zn", 0.675, 0.7362, 0.8359], ["Zr", 0.5352, 0.863, 0.8723], ["O", 0.3514, 0.3301, 0.6947], ["Zr", 0.2453, 0.4742, 0.8845], ["O", 0.7543, 0.659, 0.9081], ["O", 0.7134, 0.0649, 0.785], ["Zn", 0.2662, 0.9203, 0.7699], ["O", 0.5378, 0.8093, 0.8255], ["O", 0.7309, 0.8685, 0.8714], ["O", 0.3122, 0.2804, 0.8025], ["O", 0.0076, 0.9846, 0.8606], ["O", 0.7048, 0.0848, 0.8528], ["O", 0.9023, 0.1258, 0.9098], ["O", 0.0041, 0.0271, 0.6385], ["O", 0.3387, 0.1762, 0.9621], ["Zr", 0.8597, 0.5456, 0.6698], ["Zr", 0.0337, 0.8772, 0.7177], ["Zn", 0.3214, 0.9928, 0.6669], ["O", 0.6774, 0.3429, 0.9648], ["O", 0.5081, 0.0158, 0.6391], ["O", 0.1363, 0.9568, 0.9096], ["Zr", 0.9309, 0.7775, 0.788], ["O", 0.1322, 0.8143, 0.8627], ["Zn", 0.6556, 0.8116, 0.7156], ["O", 0.5661, 0.2356, 0.809], ["O", 0.8405, 0.1763, 0.9642], ["O", 0.4664, 0.553, 0.7939], ["O", 0.74, 0.5591, 0.7843], ["O", 0.8285, 0.6611, 0.639], ["Zn", 0.4526, 0.4791, 0.7258], ["Zr", 0.9634, 0.8002, 0.8897], ["O", 0.3307, 0.1724, 0.6396], ["O", 0.9539, 0.9398, 0.7559], ["Zr", 0.171, 0.1103, 0.8301], ["Zn", 0.561, 0.4386, 0.8828], ["O", 0.1873, 0.8383, 0.6389], ["Zn", 0.4717, 0.8498, 0.9411], ["O", 0.5092, 0.5141, 0.9626], ["Zr", 0.8429, 0.9947, 0.6681], ["O", 0.4825, 0.6421, 0.6975], ["O", 0.1408, 0.951, 0.8032], ["O", 0.3238, 0.6798, 0.963], ["O", 0.5113, 0.0177, 0.9638], ["Zn", 0.5573, 0.1802, 0.9366], ["O", 0.3897, 0.4251, 0.9027], ["Zr", 0.2257, 0.7488, 0.8307], ["O", 0.671, 0.9973, 0.6888], ["Zr", 0.5466, 0.416, 0.8041], ["O", 0.4967, 0.4934, 0.6403], ["O", 0.99, 0.6481, 0.9118], ["O", 0.0411, 0.2592, 0.758], ["Zr", 0.6734, 0.1768, 0.6711], ["O", 0.1576, 0.0108, 0.6852], ["O", 0.9934, 0.9975, 0.9645], ["Zn", 0.1697, 0.6733, 0.6638], ["O", 0.6758, 0.341, 0.6405], ["O", 0.3391, 0.6694, 0.6388], ["O", 0.2182, 0.5667, 0.8023], ["O", 0.1045, 0.2947, 0.8644], ["O", 0.6712, 0.846, 0.6394], ["Zr", 0.4373, 0.718, 0.7846], ["O", 0.4971, 0.1718, 0.6895], ["Zn", 0.0555, 0.5721, 0.7714], ["Zr", 0.8019, 0.5191, 0.9345], ["O", 0.3046, 0.6632, 0.8616], ["O", 0.2392, 0.0097, 0.738], ["O", 0.84, 0.858, 0.6997], ["O", 0.4071, 0.9431, 0.8497], ["O", 0.4939, 0.7403, 0.9091], ["Zn", 0.3528, 0.521, 0.6638], ["O", 0.3484, 0.8313, 0.6879], ["O", 0.3331, 0.1643, 0.8602], ["O", 0.0189, 0.7027, 0.6921], ["O", 0.1274, 0.4804, 0.9157], ["O", 0.4712, 0.9948, 0.9057], ["Zn", 0.8362, 0.0086, 0.9444], ["O", 0.5303, 0.7993, 0.7462], ["O", 0.1674, 0.8268, 0.964], ["O", 0.6373, 0.3535, 0.9097], ["O", 0.6662, 0.8414, 0.9621], ["O", 0.9349, 0.6974, 0.7466], ["Zn", 0.3997, 0.1889, 0.7251], ["Zr", 0.8987, 0.068, 0.7793], ["Zn", 0.5006, 0.8424, 0.6606], ["O", 0.1685, 0.3295, 0.9633], ["Zn", 0.9995, 0.3492, 0.7139], ["O", 1.0, 0.1738, 0.6899], ["Zr", 0.7611, 0.4877, 0.7419], ["Zn", 0.1441, 0.6488, 0.9407], ["Zr", 0.2133, 0.3849, 0.7845], ["Zr", 0.3209, 0.6813, 0.7185], ["Zn", 0.5217, 0.3619, 0.6679]]}, "structure_after_r2scan": {"lattice_angstrom": [[9.228, 5.328, 0.0], [-9.228, 5.328, 0.0], [0.0, 0.0, 45.434]], "sites_fractional": [["Si", 0.997, 0.5009, 0.6041], ["Si", 0.1688, 0.8321, 0.6036], ["Si", 0.9991, 0.002, 0.6026], ["Si", 0.1686, 0.3342, 0.6031], ["Si", 0.332, 0.6646, 0.6022], ["Si", 0.3297, 0.164, 0.602], ["Si", 0.4999, 0.4974, 0.6033], ["Si", 0.6651, 0.8325, 0.6028], ["Si", 0.4998, 0.0026, 0.6024], ["Si", 0.6671, 0.3351, 0.6027], ["Si", 0.8315, 0.6678, 0.6031], ["Si", 0.831, 0.1654, 0.6036], ["C", 0.1649, 0.6642, 0.5893], ["C", 0.3326, 0.9997, 0.5889], ["C", 0.1653, 0.167, 0.5887], ["C", 0.3343, 0.4997, 0.5891], ["C", 0.4988, 0.8339, 0.5895], ["C", 0.4992, 0.3313, 0.5893], ["C", 0.6647, 0.6662, 0.5895], ["C", 0.8316, 0.9997, 0.5892], ["C", 0.6672, 0.1686, 0.5893], ["C", 0.8322, 0.5009, 0.5893], ["C", 0.0008, 0.8345, 0.5903], ["C", 0.9993, 0.3335, 0.5909], ["Si", 0.166, 0.6658, 0.5479], ["Si", 0.3331, 0.9998, 0.5476], ["Si", 0.1663, 0.1666, 0.5475], ["Si", 0.3335, 0.4998, 0.5477], ["Si", 0.4997, 0.8333, 0.5477], ["Si", 0.5, 0.3329, 0.5477], ["Si", 0.6661, 0.6665, 0.5479], ["Si", 0.8329, 0.9999, 0.5477], ["Si", 0.6668, 0.1672, 0.5477], ["Si", 0.8332, 0.5001, 0.5478], ["Si", 0.0003, 0.8336, 0.5482], ["Si", 0.9998, 0.3334, 0.5484], ["C", 0.1667, 0.5, 0.534], ["C", 0.3333, 0.8333, 0.534], ["C", 0.1667, 1.0, 0.534], ["C", 0.3333, 0.3333, 0.534], ["C", 0.5, 0.6667, 0.534], ["C", 0.5, 0.1667, 0.534], ["C", 0.6667, 0.5, 0.534], ["C", 0.8333, 0.8333, 0.534], ["C", 0.6667, 1.0, 0.534], ["C", 0.8333, 0.3333, 0.534], ["C", 0.0, 0.6667, 0.534], ["C", 0.0, 0.1667, 0.534], ["Si", 0.1667, 0.5, 0.4923], ["Si", 0.3333, 0.8333, 0.4923], ["Si", 0.1667, 1.0, 0.4923], ["Si", 0.3333, 0.3333, 0.4923], ["Si", 0.5, 0.6667, 0.4923], ["Si", 0.5, 0.1667, 0.4923], ["Si", 0.6667, 0.5, 0.4923], ["Si", 0.8333, 0.8333, 0.4923], ["Si", 0.6667, 1.0, 0.4923], ["Si", 0.8333, 0.3333, 0.4923], ["Si", 0.0, 0.6667, 0.4923], ["Si", 0.0, 0.1667, 0.4923], ["C", 0.1667, 0.6667, 0.4784], ["C", 0.3333, 0.0, 0.4784], ["C", 0.1667, 0.1667, 0.4784], ["C", 0.3333, 0.5, 0.4784], ["C", 0.5, 0.8333, 0.4784], ["C", 0.5, 0.3333, 0.4784], ["C", 0.6667, 0.6667, 0.4784], ["C", 0.8333, 0.0, 0.4784], ["C", 0.6667, 0.1667, 0.4784], ["C", 0.8333, 0.5, 0.4784], ["C", 0.0, 0.8333, 0.4784], ["C", 0.0, 0.3333, 0.4784], ["Si", 0.1667, 0.6667, 0.4369], ["Si", 0.3333, 0.0, 0.4369], ["Si", 0.1667, 0.1667, 0.4369], ["Si", 0.3333, 0.5, 0.4369], ["Si", 0.5, 0.8333, 0.4369], ["Si", 0.5, 0.3333, 0.4369], ["Si", 0.6667, 0.6667, 0.4369], ["Si", 0.8333, 0.0, 0.4369], ["Si", 0.6667, 0.1667, 0.4369], ["Si", 0.8333, 0.5, 0.4369], ["Si", 0.0, 0.8333, 0.4369], ["Si", 0.0, 0.3333, 0.4369], ["C", 1.0, 0.5, 0.4232], ["C", 0.1667, 0.8333, 0.4232], ["C", 0.0, 0.0, 0.4232], ["C", 0.1667, 0.3333, 0.4232], ["C", 0.3333, 0.6667, 0.4232], ["C", 0.3333, 0.1667, 0.4232], ["C", 0.5, 0.5, 0.4232], ["C", 0.6667, 0.8333, 0.4232], ["C", 0.5, 1.0, 0.4232], ["C", 0.6667, 0.3333, 0.4232], ["C", 0.8333, 0.6667, 0.4232], ["C", 0.8333, 0.1667, 0.4232], ["Si", 1.0, 0.5, 0.3815], ["Si", 0.1667, 0.8333, 0.3815], ["Si", 0.0, 0.0, 0.3815], ["Si", 0.1667, 0.3333, 0.3815], ["Si", 0.3333, 0.6667, 0.3815], ["Si", 0.3333, 0.1667, 0.3815], ["Si", 0.5, 0.5, 0.3815], ["Si", 0.6667, 0.8333, 0.3815], ["Si", 0.5, 1.0, 0.3815], ["Si", 0.6667, 0.3333, 0.3815], ["Si", 0.8333, 0.6667, 0.3815], ["Si", 0.8333, 0.1667, 0.3815], ["C", 0.1667, 0.6667, 0.3676], ["C", 0.3333, 0.0, 0.3676], ["C", 0.1667, 0.1667, 0.3676], ["C", 0.3333, 0.5, 0.3676], ["C", 0.5, 0.8333, 0.3676], ["C", 0.5, 0.3333, 0.3676], ["C", 0.6667, 0.6667, 0.3676], ["C", 0.8333, 0.0, 0.3676], ["C", 0.6667, 0.1667, 0.3676], ["C", 0.8333, 0.5, 0.3676], ["C", 0.0, 0.8333, 0.3676], ["C", 0.0, 0.3333, 0.3676], ["H", 0.1667, 0.6667, 0.3441], ["H", 0.3333, 0.0, 0.3441], ["H", 0.1667, 0.1667, 0.3441], ["H", 0.3333, 0.5, 0.3441], ["H", 0.5, 0.8333, 0.3441], ["H", 0.5, 0.3333, 0.3441], ["H", 0.6667, 0.6667, 0.3441], ["H", 0.8333, 0.0, 0.3441], ["H", 0.6667, 0.1667, 0.3441], ["H", 0.8333, 0.5, 0.3441], ["H", 0.0, 0.8333, 0.3441], ["H", 0.0, 0.3333, 0.3441], ["Si", 0.9953, 0.4975, 0.0008], ["Si", 0.1667, 0.8322, 0.0006], ["Si", 0.9998, 0.9995, 0.0008], ["Si", 0.1695, 0.3335, 0.0001], ["Si", 0.33, 0.6676, 0.9984], ["Si", 0.3357, 0.1676, 0.9996], ["Si", 0.5037, 0.504, 0.9991], ["Si", 0.6666, 0.833, 0.9999], ["Si", 0.5037, 0.0027, 0.0007], ["Si", 0.6685, 0.3337, 0.0011], ["Si", 0.833, 0.6654, 0.0009], ["Si", 0.834, 0.1668, 1.0], ["C", 0.1642, 0.6644, 0.0137], ["C", 0.3345, 0.0009, 0.0136], ["C", 0.1686, 0.1667, 0.0137], ["C", 0.3353, 0.5026, 0.0127], ["C", 0.4988, 0.8322, 0.0132], ["C", 0.5005, 0.3349, 0.0132], ["C", 0.6674, 0.668, 0.0139], ["C", 0.8327, 0.9998, 0.0138], ["C", 0.6691, 0.168, 0.0145], ["C", 0.8328, 0.4997, 0.015], ["C", 0.0003, 0.8331, 0.0141], ["C", 0.0014, 0.3333, 0.0135], ["Si", 0.1662, 0.666, 0.0553], ["Si", 0.3334, 0.0004, 0.0552], ["Si", 0.1673, 0.1666, 0.0553], ["Si", 0.3339, 0.5009, 0.0548], ["Si", 0.4995, 0.8326, 0.055], ["Si", 0.4997, 0.3335, 0.0551], ["Si", 0.6664, 0.6668, 0.0553], ["Si", 0.8329, 0.9998, 0.0554], ["Si", 0.6673, 0.1669, 0.0556], ["Si", 0.8333, 0.4999, 0.0559], ["Si", 0.9999, 0.8331, 0.0555], ["Si", 0.0002, 0.3333, 0.0553], ["C", 0.1667, 0.5, 0.0692], ["C", 0.3333, 0.8333, 0.0692], ["C", 0.1667, 1.0, 0.0692], ["C", 0.3333, 0.3333, 0.0692], ["C", 0.5, 0.6667, 0.0692], ["C", 0.5, 0.1667, 0.0692], ["C", 0.6667, 0.5, 0.0692], ["C", 0.8333, 0.8333, 0.0692], ["C", 0.6667, 1.0, 0.0692], ["C", 0.8333, 0.3333, 0.0692], ["C", 0.0, 0.6667, 0.0692], ["C", 0.0, 0.1667, 0.0692], ["Si", 0.1667, 0.5, 0.1108], ["Si", 0.3333, 0.8333, 0.1108], ["Si", 0.1667, 1.0, 0.1108], ["Si", 0.3333, 0.3333, 0.1108], ["Si", 0.5, 0.6667, 0.1108], ["Si", 0.5, 0.1667, 0.1108], ["Si", 0.6667, 0.5, 0.1108], ["Si", 0.8333, 0.8333, 0.1108], ["Si", 0.6667, 1.0, 0.1108], ["Si", 0.8333, 0.3333, 0.1108], ["Si", 0.0, 0.6667, 0.1108], ["Si", 0.0, 0.1667, 0.1108], ["C", 0.1667, 0.6667, 0.1247], ["C", 0.3333, 0.0, 0.1247], ["C", 0.1667, 0.1667, 0.1247], ["C", 0.3333, 0.5, 0.1247], ["C", 0.5, 0.8333, 0.1247], ["C", 0.5, 0.3333, 0.1247], ["C", 0.6667, 0.6667, 0.1247], ["C", 0.8333, 0.0, 0.1247], ["C", 0.6667, 0.1667, 0.1247], ["C", 0.8333, 0.5, 0.1247], ["C", 0.0, 0.8333, 0.1247], ["C", 0.0, 0.3333, 0.1247], ["Si", 0.1667, 0.6667, 0.1663], ["Si", 0.3333, 0.0, 0.1663], ["Si", 0.1667, 0.1667, 0.1663], ["Si", 0.3333, 0.5, 0.1663], ["Si", 0.5, 0.8333, 0.1663], ["Si", 0.5, 0.3333, 0.1663], ["Si", 0.6667, 0.6667, 0.1663], ["Si", 0.8333, 0.0, 0.1663], ["Si", 0.6667, 0.1667, 0.1663], ["Si", 0.8333, 0.5, 0.1663], ["Si", 0.0, 0.8333, 0.1663], ["Si", 0.0, 0.3333, 0.1663], ["C", 1.0, 0.5, 0.18], ["C", 0.1667, 0.8333, 0.18], ["C", 0.0, 0.0, 0.18], ["C", 0.1667, 0.3333, 0.18], ["C", 0.3333, 0.6667, 0.18], ["C", 0.3333, 0.1667, 0.18], ["C", 0.5, 0.5, 0.18], ["C", 0.6667, 0.8333, 0.18], ["C", 0.5, 1.0, 0.18], ["C", 0.6667, 0.3333, 0.18], ["C", 0.8333, 0.6667, 0.18], ["C", 0.8333, 0.1667, 0.18], ["Si", 1.0, 0.5, 0.2217], ["Si", 0.1667, 0.8333, 0.2217], ["Si", 0.0, 0.0, 0.2217], ["Si", 0.1667, 0.3333, 0.2217], ["Si", 0.3333, 0.6667, 0.2217], ["Si", 0.3333, 0.1667, 0.2217], ["Si", 0.5, 0.5, 0.2217], ["Si", 0.6667, 0.8333, 0.2217], ["Si", 0.5, 1.0, 0.2217], ["Si", 0.6667, 0.3333, 0.2217], ["Si", 0.8333, 0.6667, 0.2217], ["Si", 0.8333, 0.1667, 0.2217], ["C", 0.1667, 0.6667, 0.2356], ["C", 0.3333, 0.0, 0.2356], ["C", 0.1667, 0.1667, 0.2356], ["C", 0.3333, 0.5, 0.2356], ["C", 0.5, 0.8333, 0.2356], ["C", 0.5, 0.3333, 0.2356], ["C", 0.6667, 0.6667, 0.2356], ["C", 0.8333, 0.0, 0.2356], ["C", 0.6667, 0.1667, 0.2356], ["C", 0.8333, 0.5, 0.2356], ["C", 0.0, 0.8333, 0.2356], ["C", 0.0, 0.3333, 0.2356], ["H", 0.1667, 0.6667, 0.2591], ["H", 0.3333, 0.0, 0.2591], ["H", 0.1667, 0.1667, 0.2591], ["H", 0.3333, 0.5, 0.2591], ["H", 0.5, 0.8333, 0.2591], ["H", 0.5, 0.3333, 0.2591], ["H", 0.6667, 0.6667, 0.2591], ["H", 0.8333, 0.0, 0.2591], ["H", 0.6667, 0.1667, 0.2591], ["H", 0.8333, 0.5, 0.2591], ["H", 0.0, 0.8333, 0.2591], ["H", 0.0, 0.3333, 0.2591], ["O", 0.8152, 0.155, 0.6399], ["Zr", 0.5685, 0.0095, 0.8156], ["O", 0.7288, 0.5583, 0.7071], ["O", 0.9865, 0.5091, 0.6403], ["O", 0.2626, 0.6912, 0.7535], ["O", 0.5855, 0.4562, 0.8408], ["O", 0.9295, 0.396, 0.7466], ["Zn", 0.6213, 0.6734, 0.9347], ["O", 0.7906, 0.3519, 0.6952], ["Zr", 0.1665, 0.1765, 0.6692], ["O", 0.1752, 0.4966, 0.6943], ["O", 0.8245, 0.6513, 0.9653], ["Zn", 0.1597, 0.9923, 0.9473], ["O", 0.0498, 0.6413, 0.8066], ["O", 0.9806, 0.4892, 0.964], ["O", 0.8123, 0.816, 0.8025], ["O", 0.0196, 0.1276, 0.8067], ["Zn", 0.0066, 0.3284, 0.945], ["O", 0.3703, 0.8454, 0.7981], ["Zr", 0.8827, 0.0234, 0.8633], ["Zr", 0.3012, 0.9627, 0.8813], ["O", 0.3098, 0.4643, 0.7493], ["O", 0.1838, 0.3347, 0.6392], ["Zn", 0.3427, 0.3486, 0.9434], ["O", 0.5387, 0.3294, 0.7461], ["Zn", 0.6492, 0.6665, 0.8261], ["Zr", 0.5344, 0.7959, 0.8684], ["O", 0.3447, 0.3008, 0.6935], ["Zr", 0.2137, 0.3982, 0.8806], ["O", 0.7617, 0.6485, 0.9097], ["O", 0.699, 0.0156, 0.7842], ["Zn", 0.2673, 0.891, 0.7707], ["O", 0.5146, 0.7548, 0.822], ["O", 0.7192, 0.7905, 0.863], ["O", 0.3101, 0.2541, 0.7993], ["O", 0.0045, 0.9238, 0.8542], ["O", 0.6912, 0.0192, 0.8522], ["O", 0.874, 0.0149, 0.9043], ["O", 0.9963, 0.019, 0.6388], ["O", 0.3377, 0.1693, 0.9621], ["Zr", 0.8426, 0.5431, 0.6696], ["Zr", 0.0352, 0.8477, 0.7166], ["Zn", 0.3134, 0.9739, 0.6666], ["O", 0.675, 0.335, 0.9652], ["O", 0.5059, 0.0115, 0.6387], ["O", 0.1244, 0.9301, 0.9075], ["Zr", 0.9373, 0.7388, 0.7874], ["O", 0.1322, 0.7633, 0.8633], ["Zn", 0.6671, 0.7148, 0.7141], ["O", 0.5529, 0.1824, 0.807], ["O", 0.8429, 0.1677, 0.9636], ["O", 0.5134, 0.543, 0.7908], ["O", 0.7553, 0.5122, 0.7827], ["O", 0.824, 0.6632, 0.6388], ["Zn", 0.448, 0.4361, 0.7254], ["Zr", 0.9569, 0.7661, 0.888], ["O", 0.3198, 0.1588, 0.6383], ["O", 0.9408, 0.8859, 0.7531], ["Zr", 0.1714, 0.0846, 0.8285], ["Zn", 0.5227, 0.3631, 0.8787], ["O", 0.1846, 0.8273, 0.6388], ["Zn", 0.472, 0.8514, 0.9403], ["O", 0.5093, 0.509, 0.9626], ["Zr", 0.8296, 0.9813, 0.6689], ["O", 0.4769, 0.5996, 0.6955], ["O", 0.1386, 0.9239, 0.8004], ["O", 0.3182, 0.6766, 0.962], ["O", 0.5183, 0.0139, 0.9652], ["Zn", 0.5326, 0.1694, 0.9384], ["O", 0.367, 0.3787, 0.9014], ["Zr", 0.2307, 0.7012, 0.8323], ["O", 0.6684, 0.0001, 0.688], ["Zr", 0.548, 0.3702, 0.7999], ["O", 0.4957, 0.483, 0.6393], ["O", 0.9906, 0.6219, 0.9129], ["O", 0.0256, 0.2014, 0.7526], ["Zr", 0.673, 0.1744, 0.6704], ["O", 0.1534, 0.9963, 0.6858], ["O", 0.9993, 0.9988, 0.9648], ["Zn", 0.1626, 0.6538, 0.6636], ["O", 0.6711, 0.3395, 0.6401], ["O", 0.3354, 0.6605, 0.6387], ["O", 0.2132, 0.5123, 0.8013], ["O", 0.0988, 0.2108, 0.8584], ["O", 0.6655, 0.839, 0.6392], ["Zr", 0.4312, 0.6687, 0.7805], ["O", 0.4837, 0.1479, 0.6864], ["Zn", 0.0724, 0.5516, 0.7703], ["Zr", 0.7946, 0.5026, 0.9346], ["O", 0.3049, 0.6024, 0.8619], ["O", 0.2418, 0.9724, 0.737], ["O", 0.8503, 0.8504, 0.6972], ["O", 0.4079, 0.8918, 0.8531], ["O", 0.5195, 0.7509, 0.9108], ["Zn", 0.347, 0.5047, 0.6614], ["O", 0.3476, 0.8124, 0.688], ["O", 0.3355, 0.1357, 0.8583], ["O", 0.0207, 0.6824, 0.69], ["O", 0.0799, 0.3954, 0.9076], ["O", 0.4341, 0.9907, 0.9123], ["Zn", 0.8377, 0.9994, 0.9446], ["O", 0.5452, 0.7483, 0.7432], ["O", 0.1668, 0.8304, 0.9646], ["O", 0.6275, 0.3374, 0.91], ["O", 0.6683, 0.8358, 0.9633], ["O", 0.9697, 0.6674, 0.7475], ["Zn", 0.3995, 0.153, 0.724], ["Zr", 0.8784, 0.0106, 0.7755], ["Zn", 0.4983, 0.8399, 0.6594], ["O", 0.1736, 0.3325, 0.9639], ["Zn", 0.0202, 0.3264, 0.7171], ["O", 0.9923, 0.1651, 0.6893], ["Zr", 0.7786, 0.4555, 0.7397], ["Zn", 0.1401, 0.6594, 0.943], ["Zr", 0.1838, 0.3268, 0.7813], ["Zr", 0.3398, 0.6626, 0.7156], ["Zn", 0.4858, 0.3168, 0.6609]]}, "definitions": "The barrier for holes is the channel's valence edge less the insulator's, and that for electrons is the insulator's conduction edge less the channel's. By our own rule, the glass's valence edge passes over one filled level for every 20 anions, which in oxides usually puts it 0.2 to 0.7 eV under the highest, and with nitrogen can put it further. Its conduction edge passes over up to as many empty levels that are spread over fewer than ten atoms.", "run_times": ["r²SCAN and HSE06 on the channel's crystal (8 atoms): 8 s on 16 vCPUs (Intel Xeon).", "melt, quench and vibrations of the glass with PET-MAD, 6 runs (115 atoms): 921 to 3,405 s each on 4 vCPUs (AMD EPYC, Intel Xeon).", "r²SCAN relaxation of the glass in the DFT code, 6 runs (115 atoms): 281 to 724 s each on 16 vCPUs (Intel Xeon).", "levels of the glass in the DFT code, once with HSE06 and twice with dielectric-dependent PBE0, 6 runs (115 atoms): 456 to 703 s each on 16 vCPUs (Intel Xeon).", "melt and quench of the insulator on the channel with PET-MAD, 10 runs (285 atoms): 1,230 to 1,763 s each on 16 vCPUs (AMD EPYC).", "r²SCAN relaxation of the stack in the DFT code, 10 runs (381 atoms): 148 to 641 s each on 16 vCPUs (AMD EPYC, Intel Xeon)."]}